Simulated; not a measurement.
{"formula": "Ba2Mg17", "space_group": "R-3m", "property": "Raman spectrum", "method": {"name": "harmonic modes at Γ, from force constants by perturbation theory in r²SCAN", "program": "The DFT code, with our own scripts for the modes and their symmetries", "known_error": "In our tests on 8 metals, half of 23 measured Raman lines were met within 2.1%, but three were 13 to 15% off."}, "notes": ["The lines' areas aren't calculated.", "The k-points can move a metal's low modes far: in our tests a denser mesh raised one by half in one metal, and made a large imaginary one real in another."], "caution": "Some of these results are doubtful; see the notes after them.", "structure": {"cell": {"a": 10.623, "c": 15.527}, "sites": [["Ba", "6c", 0, 0, 0.3388], ["Mg", "6c", 0, 0, 0.0976], ["Mg", "9d", 0.5, 0, 0.5], ["Mg", "18f", 0.2916, 0, 0], ["Mg", "18h", 0.1661, 0.8339, 0.1798]], "relaxed_in": "r²SCAN", "starting_structure": "a calculated one from the Materials Project"}, "values": {"lines_allowed_by_symmetry": 13, "strongest_line_cm-1": null, "strongest_line_percent_of_area": null, "strongest_line_efficiency_1e-9_per_cm_per_sr": null, "total_efficiency_1e-9_per_cm_per_sr": null, "lines": [{"frequency_cm-1": 69, "symmetry": "Eg", "kinetic_energy_and_motion": "Ba 83%, Mg 17%"}, {"frequency_cm-1": 70, "symmetry": "A1g", "kinetic_energy_and_motion": "Ba 97%"}, {"frequency_cm-1": 98, "symmetry": "Eg", "kinetic_energy_and_motion": "Mg 87%"}, {"frequency_cm-1": 126, "symmetry": "Eg", "kinetic_energy_and_motion": "Mg 100%"}, {"frequency_cm-1": 128, "symmetry": "A1g", "kinetic_energy_and_motion": "Mg 100%"}, {"frequency_cm-1": 155, "symmetry": "Eg", "kinetic_energy_and_motion": "Mg 97%"}, {"frequency_cm-1": 159, "symmetry": "Eg", "kinetic_energy_and_motion": "Mg 99%"}, {"frequency_cm-1": 169, "symmetry": "A1g", "kinetic_energy_and_motion": "Mg 99%"}, {"frequency_cm-1": 182, "symmetry": "A1g", "kinetic_energy_and_motion": "Mg 100%"}, {"frequency_cm-1": 202, "symmetry": "Eg", "kinetic_energy_and_motion": "Mg 100%"}, {"frequency_cm-1": 222, "symmetry": "A1g", "kinetic_energy_and_motion": "Mg 99%"}, {"frequency_cm-1": 224, "symmetry": "Eg", "kinetic_energy_and_motion": "Mg 100%"}, {"frequency_cm-1": 245, "symmetry": "Eg", "kinetic_energy_and_motion": "Mg 100%"}], "optical_modes_by_where_symmetry_allows_them": {"Raman": "5A1g + 8Eg", "infrared": "7A2u + 10Eu", "neither Raman nor infrared": "3A1u + 3A2g"}}, "ground_state": {"method": "r²SCAN", "program": "dft", "energy_above_hull_meV_per_atom": 0, "magnetic_order": "none"}, "notes_on_the_results": {"notes": ["In r²SCAN the crystal has no gap, so any laser would be in resonance.", "A separate calculation of its harmonic spectrum, by frozen waves, found no imaginary mode at its own wavevectors."]}, "run_times": {"this_property": ["r²SCAN DFPT Γ-point phonons with their ground state (19 atoms, 6×6×6 k-mesh): 47 min on 16 vCPUs (AMD EPYC)."]}}